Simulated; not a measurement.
{"formula": "BaZr2O5", "space_group": "C2/m", "property": "large polarons", "method": {"name": "r²SCAN, by Fröhlich's model and Feynman's solution of it, from the band masses, the Born charges and the vibrations at Γ", "program": "dft", "known_error": "In our tests on six simple semiconductors and halides, the electrons' coupling lay within 20% of the value that follows from measurements in five (listed by Devreese, arXiv:cond-mat/0004497) and was half of it in CuCl (whose measured phonon we took from memory), and holes, edges of d or f bands and compounds of Pb, Bi or Po weren't tested."}, "notes": ["Masses are in electron masses, at the polar phonons' energy from each band edge, and α is the Fröhlich coupling. The model leaves out short-range forces, which can trap a carrier whatever its α.", "Here k is in the reciprocal vectors of the cell that is given.", "The remaining notes are on the crystal's structure and ground state.", "The gap in r²SCAN is typically 20 to 30% too narrow, by our tests."], "caution": "Some of these results are doubtful; see the notes after them.", "values": {"electron_frohlich_coupling": null, "electron_polaron_binding_meV": null, "electron_polaron_mass_m_e": null, "hole_frohlich_coupling": null, "hole_polaron_binding_meV": null, "hole_polaron_mass_m_e": null, "mean_longitudinal_polar_phonon_meV": null}, "structure": {"cell": {"a": 18.38, "b": 4.127, "c": 9.874, "beta": 102.17}, "sites": [["Ba", "2a", 0, 0, 0], ["Ba", "4i", 0.1494, 0, 0.5028], ["Zr", "4i", 0.2924, 0, 0.1292], ["Zr", "4i", 0.3421, 0, 0.8159], ["Zr", "4i", 0.4624, 0, 0.2915], ["O", "2d", 0, 0.5, 0.5], ["O", "4i", 0.0379, 0, 0.7231], ["O", "4i", 0.1765, 0, 0.1629], ["O", "4i", 0.2377, 0, 0.8991], ["O", "4i", 0.2983, 0, 0.6196], ["O", "4i", 0.35, 0, 0.3198], ["O", "4i", 0.3873, 0, 0.0617], ["O", "4i", 0.4497, 0, 0.8111]], "relaxed_in": "r²SCAN", "starting_structure": "a guess, made by putting other elements into another crystal's structure, and relaxing or resizing it with learned potentials"}, "ground_state": {"method": "r²SCAN", "program": "dft", "energy_above_hull_meV_per_atom": 88, "magnetic_order": "none"}, "notes_on_the_results": {"notes": ["A polar vibration is so soft that the coupling depends on small errors in the forces. The lowest polar one lies at 16 cm⁻¹, and its kinetic energy is 61% Ba, 20% O and 18% Zr. Adding (2.5 meV)² to the square of each vibration's energy changes the coupling by more than our limit of 8%.", "ε∞ is 4.10 and ε₀ is too large to be sure of, and 1/ε∞ − 1/ε₀, as a mean over directions, is 0.222. The longitudinal polar modes that screen most lie between 14 and 97 meV. One mean stands for them only roughly. Of all this, only ε∞ counts as a value.", "Electrons, at the zone-boundary point k = (1, 0, −0.5): the conductivity mass is 1.2, and α uses ⟨√m⟩² = 1.3. Summed over the polar modes, α is 4.83, and with a mean phonon of 47 meV the length √(ħ/2mω) is 8.1 Å. The polaron is bound by 241 meV, and its mass is 4.7. None of these numbers for the electrons counts as a value, since they rest on that soft vibration.", "Holes, at the zone-boundary point k = (0.5, 0.5, −0.5): the conductivity mass is 3.2, and α uses ⟨√m⟩² = 6.0. Summed over the polar modes, α is 10.90, and with a mean phonon of 45 meV the length √(ħ/2mω) is 3.7 Å. The polaron is bound by 699 meV, and its mass is 720. By direction and band, the masses run from about 2.7 to 150 or more, so one mass stands for them only roughly. The polaron's binding and mass are unsure, since so strongly coupled a carrier may well trap itself and hop, which a large polaron's model doesn't describe. None of these numbers for the holes counts as a value, since they rest on that soft vibration, and since their band is so far from a parabola that the fitted conductivity mass may be far too light.", "The lowest vibration at Γ, at 16 cm⁻¹, is too near zero to tell whether the crystal would distort."]}, "run_times": {"this_property": ["r²SCAN DFPT Γ-point phonons, permittivity and Born charges with their ground state (24 atoms, 24 k-points, further k-points of its own for the field's response): 31 s on 16 vCPUs (AMD EPYC).", "r²SCAN single point with band energies, 2 runs (24 atoms, 24 k-points): 23 s (bands at 105 k-points) and 28 s (bands at 189 k-points) on 16 vCPUs (Intel Xeon).", "Together these used 22 vCPU-minutes."]}}